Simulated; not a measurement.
{"material": "amorphous SiO₂/largely crystalline HfO₂ with an oxide layer of 75% Tb and 25% Sc", "family": "dipole layers between amorphous silica and largely crystalline hafnia", "design": {"dopant": "Sc", "codopant": "Tb", "share": 75}, "added_cations_1e14_per_cm2": {"Sc": 1.81, "Tb": 5.44}, "method": "Learned potentials made this structure. NEP89 quenched the two films, and PET-MAD relaxed them, and then, with every mass set to 25 u, melted the middle of the stack at 5000 K, held it at 3200 K for 4.5 ps, cooled it to 1400 K in 9 ps and then to 100 K, and relaxed it. r²SCAN in our DFT code at 500 eV (PAW, Γ point, dipole correction) then relaxed it for up to 12 steps, towards 0.12 eV/Å. Atoms tagged 0 stayed where the potentials put them, and those tagged 2 moved as one body. The undoped stacks' and crystalline oxides' values were calculated beforehand in our DFT code, with the same PAW files. A threshold shift is the vacuum step of a blank, which is the same stack with a layer of HfO₂, less this stack's. The learned potential is poor for open 4f shells, so it melted Y in place of Tb, and only the DFT relaxation tells the two apart. There Tb is trivalent, with its 4f electrons held in the core, so their levels are left out of the gap.", "check_against_measurements": "This method missed its check: for six elements, differences between mean shifts were 0.32 V off, where 0.25 was allowed and predicting no change gives 0.44. That supports a large change's direction, and not its size. The other quantities are unchecked. Measured with Sc alone, in other stacks: −0.05 V for a whole film of its oxide, with fixed charge taken out (Adachi et al., ECS Transactions 11(4), 157, 2007). No measured shift was compared for Tb.", "limits": "There is no silicon channel, gate metal or fixed charge, and the layer was put at the interface by hand. The potentials have no explicit long-range electrostatics. PET-MAD's energies favour large dipoles more than r²SCAN's do, so it probably exaggerates differences between layers. The slab's free faces can set its gap. The melt's height is fixed by an assumed volume for each oxide, which the added thickness mostly repeats.", "note": "This is one small glass. Its step scatters from glass to glass by 0.6 to 1.2 V, depending on the layer, so only the mean of many is a prediction. A state's shares are as our DFT code divides it among the atoms, and another division would give other shares.", "caution": "Some of these results are doubtful; see the notes after them.", "zero_of_the_shifts": "The blank only adds HfO₂ to HfO₂, which should shift nothing, yet its vacuum step lies 0.26 ± 0.05 V from that of the stack with no layer, for an unknown cause. So the zero of these shifts is unsure by about that much, and those from the blank were mostly more negative than the measured ones. This layer's mean shift is negative from the blank and positive from the stack with no layer, so the calculation doesn't show which way it moves a threshold.", "threshold_shift_of_all_cells_V": {"mean": -0.254, "standard_error": 0.078, "cells": 127, "mean_from_the_stack_with_no_layer": 0.014}, "r2SCAN": {"vacuum_step_hafnia_less_silica_eV": -1.596, "slab_gap_eV": 4.189, "highest_filled_state_shares": {"Si": 0.02, "O": 0.96, "Hf": 0.01, "Tb": 0.01, "Sc": 0.0}, "lowest_empty_state_shares": {"Si": 0.0, "O": 0.41, "Hf": 0.58, "Tb": 0.0, "Sc": 0.01}, "threshold_shift_V": -0.004, "largest_force_left_eV_per_angstrom": 0.086, "dopants": {"Sc": {"effective_coordination_number": 5.5, "oxygen_bond_angstrom": 2.116, "share_of_its_oxygens_on_Si": 0.42, "share_of_its_oxygens_on_Hf": 0.67}, "Tb": {"effective_coordination_number": 5.51, "oxygen_bond_angstrom": 2.314, "share_of_its_oxygens_on_Si": 0.53, "share_of_its_oxygens_on_Hf": 0.62}}, "Si_O_Si_bridges": 38, "oxygens_on_one_Si": 20, "O_O_bonds": 0}, "structure_from_the_learned_potentials": {"cell_angstrom": [10.5, 10.5, 29.0], "elements": "Si Si Si Si O Si O O O O O O O O Si O Si O O O O Si Si O Si O Si Si O Si O Si O O Si O O Si Si O Si O O O Si O Si O O O O O O O O Si O O O Si O O O O O O Si O O O Si O O O O Hf Hf Hf O O Hf O Hf O Hf O O Hf O O Hf Hf O O Hf Hf O O Hf Hf O O O O Hf O O Hf O Hf O O Hf O O O O O O O Hf O O O O Hf Hf O O O O O Hf Hf O O O O O O O O Hf Hf O Tb O Tb Tb O Sc Tb O O O O Tb O O O O Sc O Tb", "tags": "10110101010010101001100110010000001010010001110011011111001011010101111012222222211112211112212111111122111221212121221211121121221112221212222211111111111111111111", "positions_angstrom": [[2.517, 7.393, 15.093], [0.029, 0.477, 6.258], [5.241, 10.014, 11.791], [1.314, 0.972, 9.894], [0.359, 4.674, 5.619], [5.156, 2.012, 15.553], [9.82, 3.483, 7.641], [6.467, 2.108, 14.639], [0.684, 6.24, 7.828], [7.863, 1.347, 11.278], [0.181, 1.954, 5.606], [3.672, 9.9, 7.91], [0.177, 7.366, 10.071], [10.15, 7.222, 5.63], [4.534, 3.841, 9.583], [7.643, 7.976, 5.708], [10.373, 6.017, 9.206], [6.54, 6.491, 7.506], [8.519, 3.264, 5.338], [4.839, 10.242, 10.221], [3.773, 7.858, 16.074], [5.299, 6.483, 8.518], [2.772, 0.63, 7.308], [3.814, 2.656, 14.782], [9.174, 2.372, 11.043], [7.267, 3.893, 7.56], [9.726, 9.904, 8.779], [7.476, 6.145, 13.877], [4.418, 3.445, 8.009], [9.18, 8.419, 6.134], [9.658, 9.838, 5.458], [4.358, 3.107, 6.439], [4.987, 6.878, 5.427], [2.139, 1.494, 8.537], [1.915, 4.819, 11.019], [1.559, 10.446, 6.466], [4.311, 8.782, 12.335], [0.732, 6.16, 6.198], [6.57, 6.749, 5.917], [5.146, 7.94, 9.211], [3.713, 6.039, 6.09], [9.44, 8.628, 7.753], [3.912, 6.239, 7.694], [2.166, 0.806, 11.219], [4.063, 9.172, 9.302], [3.025, 4.034, 10.15], [8.556, 4.02, 8.515], [9.779, 0.637, 7.702], [6.806, 9.52, 11.862], [9.315, 10.115, 12.586], [2.232, 6.563, 5.697], [5.42, 2.89, 10.459], [5.272, 5.387, 9.722], [9.498, 2.605, 12.616], [8.456, 3.389, 10.0], [8.175, 10.251, 11.423], [7.074, 5.351, 5.267], [8.817, 5.601, 8.838], [4.827, 0.799, 12.658], [9.993, 3.36, 6.029], [0.534, 4.841, 10.139], [10.472, 1.846, 10.242], [3.708, 4.437, 5.742], [0.665, 10.007, 9.485], [3.584, 1.677, 6.35], [7.324, 5.413, 15.377], [7.146, 3.866, 5.935], [8.816, 7.064, 13.782], [2.708, 8.588, 9.953], [8.603, 9.798, 9.927], [1.58, 7.799, 10.809], [5.812, 2.971, 5.705], [4.31, 5.416, 20.079], [0.738, 6.698, 23.68], [7.741, 6.698, 23.673], [4.241, 0.079, 22.202], [5.99, 2.744, 23.303], [7.74, 0.081, 22.204], [5.99, 4.214, 21.91], [9.493, 6.743, 21.717], [9.49, 2.743, 23.31], [6.406, 0.214, 17.861], [8.056, 9.618, 16.937], [1.533, 8.626, 14.722], [0.505, 9.612, 18.246], [5.992, 6.742, 21.717], [9.491, 4.214, 21.919], [9.671, 1.286, 14.167], [0.604, 0.202, 19.963], [4.197, 5.071, 15.863], [2.306, 1.683, 15.905], [7.741, 5.329, 22.2], [7.736, 3.891, 23.73], [9.389, 0.488, 17.863], [0.741, 5.331, 22.206], [2.95, 4.551, 14.136], [8.163, 3.017, 18.906], [4.527, 7.805, 19.157], [9.562, 4.636, 19.474], [2.576, 6.703, 19.595], [0.768, 5.625, 20.051], [9.808, 4.822, 17.511], [2.487, 1.494, 21.72], [2.489, 9.467, 21.919], [9.341, 1.494, 19.573], [1.834, 8.254, 18.707], [1.919, 0.361, 17.467], [0.738, 0.081, 22.206], [5.992, 1.491, 21.72], [5.545, 6.569, 15.985], [2.487, 6.745, 21.722], [4.242, 0.693, 16.049], [4.24, 5.33, 22.201], [5.947, 5.53, 17.81], [4.242, 6.696, 23.676], [2.631, 5.471, 18.064], [9.489, 9.466, 21.914], [4.241, 3.889, 23.728], [4.299, 0.206, 19.818], [5.991, 9.463, 21.913], [5.917, 6.449, 19.589], [7.687, 0.472, 20.159], [7.787, 5.559, 20.044], [0.74, 1.449, 23.681], [9.2, 2.412, 15.615], [5.894, 1.348, 19.49], [2.49, 2.743, 23.306], [0.29, 2.954, 19.559], [7.739, 9.14, 23.73], [0.737, 9.141, 23.731], [8.994, 9.96, 15.158], [1.741, 4.314, 12.524], [1.22, 4.665, 16.889], [2.489, 7.994, 23.307], [4.241, 9.138, 23.73], [0.74, 3.891, 23.733], [3.237, 6.63, 13.821], [7.74, 1.448, 23.679], [9.435, 8.463, 17.685], [4.24, 1.447, 23.675], [2.49, 4.216, 21.917], [9.49, 1.494, 21.723], [5.991, 7.992, 23.303], [9.489, 7.992, 23.303], [1.151, 8.567, 12.164], [7.775, 3.597, 16.6], [1.145, 0.881, 14.409], [2.57, 10.167, 12.917], [2.417, 1.799, 19.444], [6.099, 7.105, 14.076], [4.31, 4.177, 17.861], [4.531, 9.426, 17.626], [6.419, 8.269, 16.865], [1.574, 6.142, 15.608], [2.44, 6.401, 11.106], [5.612, 2.837, 16.904], [5.964, 2.913, 12.489], [1.454, 3.497, 15.278], [7.03, 5.213, 12.643], [4.457, 4.472, 12.843], [4.482, 2.782, 19.339], [10.068, 8.554, 13.773], [2.451, 2.993, 17.515], [4.885, 6.534, 12.251]]}, "structure_after_r2SCAN": {"cell_angstrom": [10.5, 10.5, 29.0], "elements": "Si Si Si Si O Si O O O O O O O O Si O Si O O O O Si Si O Si O Si Si O Si O Si O O Si O O Si Si O Si O O O Si O Si O O O O O O O O Si O O O Si O O O O O O Si O O O Si O O O O Hf Hf Hf O O Hf O Hf O Hf O O Hf O O Hf Hf O O Hf Hf O O Hf Hf O O O O Hf O O Hf O Hf O O Hf O O O O O O O Hf O O O O Hf Hf O O O O O Hf Hf O O O O O O O O Hf Hf O Tb O Tb Tb O Sc Tb O O O O Tb O O O O Sc O Tb", "tags": "10110101010010101001100110010000001010010001110011011111001011010101111012222222211112211112212111111122111221212121221211121121221112221212222211111111111111111111", "positions_angstrom": [[2.701, 7.429, 14.932], [0.029, 0.477, 6.258], [5.349, 10.049, 11.748], [1.314, 0.985, 9.879], [0.359, 4.674, 5.619], [5.355, 2.035, 15.377], [9.82, 3.483, 7.641], [6.697, 2.149, 14.506], [0.684, 6.24, 7.828], [7.917, 1.373, 11.275], [0.181, 1.954, 5.606], [3.672, 9.9, 7.91], [0.189, 7.391, 10.042], [10.15, 7.222, 5.63], [4.541, 3.825, 9.569], [7.643, 7.976, 5.708], [10.369, 6.028, 9.199], [6.54, 6.491, 7.506], [8.519, 3.264, 5.338], [4.948, 10.266, 10.172], [3.981, 7.891, 15.873], [5.299, 6.483, 8.518], [2.772, 0.63, 7.308], [4.045, 2.733, 14.599], [9.216, 2.408, 11.015], [7.267, 3.893, 7.56], [9.726, 9.904, 8.779], [7.66, 6.152, 13.634], [4.418, 3.445, 8.009], [9.18, 8.419, 6.134], [9.658, 9.838, 5.458], [4.358, 3.107, 6.439], [4.987, 6.878, 5.427], [2.139, 1.494, 8.537], [1.943, 4.851, 10.95], [1.559, 10.446, 6.466], [4.415, 8.812, 12.256], [0.732, 6.16, 6.198], [6.57, 6.749, 5.917], [5.143, 7.917, 9.262], [3.713, 6.039, 6.09], [9.44, 8.628, 7.753], [3.912, 6.239, 7.694], [2.187, 0.854, 11.188], [4.109, 9.206, 9.303], [3.026, 4.02, 10.1], [8.556, 4.02, 8.515], [9.779, 0.637, 7.702], [6.898, 9.536, 11.868], [9.447, 10.154, 12.474], [2.232, 6.563, 5.697], [5.437, 2.84, 10.387], [5.288, 5.373, 9.71], [9.572, 2.674, 12.565], [8.44, 3.4, 9.998], [8.242, 10.28, 11.396], [7.074, 5.351, 5.267], [8.817, 5.601, 8.838], [4.933, 0.829, 12.609], [9.993, 3.36, 6.029], [0.532, 4.851, 10.122], [10.482, 1.877, 10.187], [3.708, 4.437, 5.742], [0.656, 10.014, 9.503], [3.584, 1.677, 6.35], [7.518, 5.448, 15.138], [7.146, 3.866, 5.935], [9.008, 7.052, 13.527], [2.739, 8.672, 9.959], [8.578, 9.811, 9.89], [1.611, 7.816, 10.743], [5.812, 2.971, 5.705], [4.549, 5.487, 19.771], [0.948, 6.767, 23.377], [7.951, 6.767, 23.37], [4.45, 0.148, 21.899], [6.2, 2.812, 23.0], [7.95, 0.15, 21.901], [6.2, 4.283, 21.607], [9.702, 6.812, 21.414], [9.699, 2.812, 23.006], [6.603, 0.269, 17.578], [8.236, 9.625, 16.758], [1.698, 8.666, 14.638], [0.71, 9.658, 17.972], [6.201, 6.811, 21.414], [9.701, 4.283, 21.616], [9.823, 1.312, 14.065], [0.805, 0.241, 19.684], [4.414, 5.125, 15.656], [2.52, 1.752, 15.695], [7.951, 5.398, 21.897], [7.946, 3.96, 23.427], [9.593, 0.515, 17.596], [0.95, 5.4, 21.902], [3.129, 4.619, 13.971], [8.295, 3.048, 18.69], [4.687, 7.872, 18.951], [9.753, 4.702, 19.216], [2.807, 6.78, 19.309], [0.96, 5.684, 19.751], [9.953, 4.874, 17.262], [2.697, 1.563, 21.417], [2.699, 9.536, 21.616], [9.536, 1.545, 19.283], [2.062, 8.323, 18.404], [2.139, 0.426, 17.239], [0.948, 0.15, 21.903], [6.202, 1.56, 21.417], [5.751, 6.613, 15.755], [2.696, 6.814, 21.419], [4.424, 0.718, 15.806], [4.45, 5.399, 21.898], [6.171, 5.554, 17.554], [4.452, 6.765, 23.372], [2.826, 5.534, 17.808], [9.699, 9.534, 21.611], [4.451, 3.958, 23.425], [4.532, 0.285, 19.51], [6.201, 9.532, 21.61], [6.147, 6.557, 19.282], [7.886, 0.504, 19.86], [7.98, 5.62, 19.762], [0.949, 1.518, 23.377], [9.419, 2.428, 15.524], [6.124, 1.461, 19.177], [2.7, 2.812, 23.003], [0.473, 3.012, 19.234], [7.948, 9.209, 23.427], [0.947, 9.21, 23.428], [9.174, 9.956, 14.998], [1.804, 4.384, 12.464], [1.384, 4.686, 16.698], [2.699, 8.062, 23.004], [4.451, 9.207, 23.426], [0.95, 3.96, 23.43], [3.396, 6.691, 13.637], [7.95, 1.517, 23.376], [9.621, 8.484, 17.511], [4.449, 1.516, 23.372], [2.7, 4.285, 21.614], [9.699, 1.563, 21.42], [6.2, 8.061, 23.0], [9.699, 8.061, 23.0], [1.225, 8.568, 12.116], [7.927, 3.652, 16.4], [1.292, 0.924, 14.281], [2.688, 10.186, 12.849], [2.63, 1.826, 19.167], [6.303, 7.136, 13.838], [4.498, 4.258, 17.681], [4.691, 9.495, 17.423], [6.615, 8.246, 16.764], [1.772, 6.163, 15.431], [2.48, 6.424, 10.968], [5.778, 2.831, 16.758], [6.118, 2.987, 12.373], [1.644, 3.542, 15.093], [7.194, 5.196, 12.43], [4.573, 4.542, 12.624], [4.663, 2.86, 19.148], [10.22, 8.563, 13.633], [2.672, 3.06, 17.291], [5.026, 6.598, 12.022]]}, "notes_on_the_results": {"known_limit": "Where our DFT code holds a lanthanide's 4f shell in the core, it uses pslibrary's PAW files with an added f projector. That projector was set by agreement with VASP, so a repeat in VASP isn't wholly independent. "}, "run_times": ["melt and quench of 2 cells with the learned potential PET-MAD, 64 runs (164 atoms): 1,965 to 4,419 s each on 4 vCPUs (AMD EPYC, Intel Xeon).", "r²SCAN relaxation in our DFT code, 128 runs (164 atoms): 109 to 863 s each on 16 vCPUs (AMD EPYC, Intel Xeon).", "HSE06 single point in our DFT code, 4 runs (164 atoms): 542 to 845 s each on 16 vCPUs (AMD EPYC, Intel Xeon)."]}